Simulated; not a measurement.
{"series": "On chlorides, heavier halides and chlorinated surfaces, H(Me₂amd) hands one Me₂amd to a metal atom, and leaves with one of the surface's halogen atoms", "what_changes": "the surface", "about": "These values are gathered from the members' own records, and the series may have further members that aren't given here. A pair of members is compared in the methods that have both. The methods disagree on it if two put it in opposite orders, each by more than any stated margin, and it's otherwise too close to tell if one is within that margin. Signs are counted likewise. A percentage is null where the mean size is within the margin. Agreement between methods doesn't show that they're right.", "quantities": [{"quantity": "the barrier from the lowest earlier minimum on the surface to the saddle, in eV"}, {"quantity": "the largest rise on the whole way from the reactants to the products, any desorption included, in eV", "methods_and_checks": ["A model of a step in thermal atomic layer etching. Materials and reagents are varied systematically, so this pair needn't be a known or workable etch. A star marks what is bound to the surface. Each gas is the one written molecule, though some would condense or form dimers, as those of Al and Ga do strongly. Plane-wave PAW DFT on slabs in the DFT code, with no zero-point terms. A learned potential proposed the structures, r²SCAN+rVV10 converged them, and any other method is a single point on those. This sort missed our check against the temperatures at which chlorosilanes begin to exchange Cl for F on fluoride powders, which tests only an order. Over 14 cases, the path's highest point over the free reagent in r²SCAN+rVV10 put 16 of 22 like pairs (73%) in the measured order, where the mark was 75% and chance gives 50%. No other reagent or sort of surface was tested. Si(CH₃)₄, which doesn't react, lay above SiCl₄ on 5 of the 5 fluorides that have both values, where the mark was 5 of 6. No single step's measured barrier was found. RPBE has no dispersion term, so can put a state that dispersion binds, as it does a large adsorbed molecule, far too high. The methods' agreement is therefore also counted without it. A search with twice the effort and another seed led DFT to a highest saddle or a product over 0.1 eV lower in 8 of 28 repeated cases (by up to 1.19 eV), and to another sort of outcome in 3. On bare oxides alone, it found a lower one in 4 of 7. "], "members": [{"member": "CoCl₂(10-14)", "note": "Cl* + H(Me₂amd) → Me₂amd* + HCl. Me₂amd is N,N'-dimethylacetamidinate. H goes to a bridging Cl of the same Co atom. In r²SCAN+rVV10 this path's own products lie 0.6 eV above the saddle. In r²SCAN+rVV10 another proposed path, which wasn't followed, has a saddle 1.1 eV lower. Its path ends far above the lowest product."}, {"member": "CoCl₂(10-14) with one added CoCl₂ unit", "note": "Cl* + H(Me₂amd) → Me₂amd* + HCl. Me₂amd is N,N'-dimethylacetamidinate. H goes to a terminal Cl of the same Co atom. In r²SCAN+rVV10 this path's own products lie 0.1 eV above the saddle. Its starting surface lies 0.1 eV above its lowest form. HSE06-D3(BJ) is less sure here.", "r²SCAN+rVV10": 1.8, "HSE06-D3(BJ)": 1.91, "rev-vdW-DF2": 1.56, "RPBE": 1.52}, {"member": "CuCl(110)", "note": "Cl* + H(Me₂amd) → Me₂amd* + HCl. Me₂amd is N,N'-dimethylacetamidinate. H goes to a bridging Cl of the same Cu atom. In r²SCAN+rVV10 this path's own products lie 0.3 eV above the saddle. No path was converged up to one of its minima, so a higher saddle may lie there. Its path ends far above the lowest product."}, {"member": "CuCl₂(001)", "note": "Cl* + H(Me₂amd) → Me₂amd* + HCl. Me₂amd is N,N'-dimethylacetamidinate. H goes to a bridging Cl that isn't bonded to that Cu atom. The path also pulls the metal atom from its site. The path starts with the metal atom's site already opened, whose barrier is unknown. In r²SCAN+rVV10 this path's own products lie 0.1 eV above the saddle. No path was converged up to one of its minima, so a higher saddle may lie there. The gap all but closes on the way. Its path ends far above the lowest product."}, {"member": "GaN(0001), with three Cl for every four top Ga atoms", "note": "Cl* + H(Me₂amd) → Me₂amd* + HCl. Me₂amd is N,N'-dimethylacetamidinate. H goes to a terminal Cl that isn't bonded to that Ga atom. The path starts after a move of one of the surface's Cl, whose barrier is unknown. In r²SCAN+rVV10 another proposed path, which wasn't followed, has a saddle 0.4 eV lower. Its path's highest saddle is another motion's."}, {"member": "LaCl₃(10-10)", "note": "Cl* + H(Me₂amd) → Me₂amd* + HCl. Me₂amd is N,N'-dimethylacetamidinate. H goes to a bridging Cl of the same La atom. In r²SCAN+rVV10 this path's own products lie 0.2 eV above the saddle. In r²SCAN+rVV10 another proposed path, which wasn't followed, has a saddle 0.3 eV lower. Its own record lists a doubt.", "r²SCAN+rVV10": 2.03, "HSE06-D3(BJ)": 2.03, "rev-vdW-DF2": 1.85, "RPBE": 1.66, "ωB97M-V": 2.1}, {"member": "MgCl₂(10-14)", "note": "Cl* + H(Me₂amd) → Me₂amd* + HCl. Me₂amd is N,N'-dimethylacetamidinate. H goes to a bridging Cl of the same Mg atom. In r²SCAN+rVV10 this path's own products lie 0.3 eV above the saddle. In r²SCAN+rVV10 another proposed path, which the kept run didn't follow, has a saddle 1.6 eV lower. Its path ends far above the lowest product."}, {"member": "NiCl₂(10-14)", "note": "Cl* + H(Me₂amd) → Me₂amd* + HCl. Me₂amd is N,N'-dimethylacetamidinate. H goes to a bridging Cl of the same Ni atom. Its path's highest saddle is another motion's."}, {"member": "chlorinated monoclinic HfO₂(-111), with 9.2 Cl per nm²", "note": "Cl* + H(Me₂amd) → Me₂amd* + HCl. Me₂amd is N,N'-dimethylacetamidinate. H goes to a terminal Cl that isn't bonded to that Hf atom. A learned potential found a lower route with no saddle. The path also pulls the metal atom from its site. DFT also followed a path whose top lies 0.44 eV lower. In r²SCAN+rVV10 another proposed path, which the kept run didn't follow, has a saddle 2.0 eV lower. It's on the prepared surface, which can rebuild to a lower form. Its path's highest saddle is another motion's."}, {"member": "α-PdCl₂(110)", "note": "Cl* + H(Me₂amd) → Me₂amd* + HCl. Me₂amd is N,N'-dimethylacetamidinate. H goes to a bridging Cl of the same Pd atom. In r²SCAN+rVV10 another proposed path, which the kept run didn't follow, has a saddle 2.1 eV lower. The gap all but closes on the way. Its path ends far above the lowest product."}, {"member": "δ-ZnCl₂(100)", "note": "Cl* + H(Me₂amd) → Me₂amd* + HCl. Me₂amd is N,N'-dimethylacetamidinate. H goes to a bridging Cl of the same Zn atom. Its path ends far above the lowest product."}], "agreement": {"margin": 0.03, "all methods but RPBE": {"on_each_member's_sign": {"agree": 2, "disagree": 0}, "on_each_pair's_order": {"agree": 1, "disagree": 0}}, "all methods": {"on_each_member's_sign": {"agree": 2, "disagree": 0}, "on_each_pair's_order": {"agree": 1, "disagree": 0}}, "HSE06-D3(BJ) against r²SCAN+rVV10": {"on_each_member's_sign": {"agree": 2, "disagree": 0}, "on_each_pair's_order": {"agree": 1, "disagree": 0}, "mean_difference": 0.055, "mean_absolute_difference_as_percent_of_the_mean_size": 2.9, "mean_absolute_difference_in_changes_between_members_as_percent_of_their_mean_size": 47.8}, "rev-vdW-DF2 against r²SCAN+rVV10": {"on_each_member's_sign": {"agree": 2, "disagree": 0}, "on_each_pair's_order": {"agree": 1, "disagree": 0}, "mean_difference": -0.21, "mean_absolute_difference_as_percent_of_the_mean_size": 11.0, "mean_absolute_difference_in_changes_between_members_as_percent_of_their_mean_size": 26.1}, "RPBE against r²SCAN+rVV10": {"on_each_member's_sign": {"agree": 2, "disagree": 0}, "on_each_pair's_order": {"agree": 1, "disagree": 0}, "mean_difference": -0.325, "mean_absolute_difference_as_percent_of_the_mean_size": 17.0, "mean_absolute_difference_in_changes_between_members_as_percent_of_their_mean_size": 39.1}}}, {"quantity": "the saddle's energy from the gas, in eV"}, {"quantity": "the adsorption energy, in eV"}, {"quantity": "the reaction energy, in eV"}]}